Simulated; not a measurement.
{"formula": "In2V2O7", "space_group": "Cm", "property": "magnetocrystalline anisotropy and orbital moments", "method": {"name": "r²SCAN with spin–orbit coupling, by second variation with a local stand-in for r²SCAN's exchange–correlation kernel in the spins' response", "program": "dft", "known_error": "Our tests hardly cover such a crystal, and so don't give its error."}, "notes": ["These values belong to the calculated collinear order, which may well not be the real one, and another order would have others.", "Orbital moments are means over a site's atoms, within atomic spheres, in second variation, and positive where parallel to the atom's spin.", "The finest k-mesh has 1,080 points, with 89 empty bands and a smearing of 0.05 eV.", "An element's sites are numbered as they come in the structure.", "The remaining notes are on the crystal's structure and ground state.", "The crystal's structure is within 0.1 Å of space group C2/m.", "r²SCAN+U can choose the wrong magnetic order, or give one to a crystal that really has none.", "A U can give moments to a compound with one d electron that really has none, as it does the metal SrVO₃, and VO₂, whose ions really pair.", "With a U, an order of the d orbitals can distort a crystal far more than it really does."], "caution": "Some of these results are doubtful; see the notes after them.", "values": {"anisotropy_constant_MJ_per_m3": 0.003, "anisotropy_energy_meV_per_magnetic_atom": 0.0014, "hard_axis": "[1 0 −0.45]", "direction_is_clear_of_the_known_error": false, "spin_magnetisation_T": 0.16, "orbital_moments_μB": {"spins along [0.41 0 1]": {"V2": -0.016, "V1": -0.021}, "spins along b": {"V2": -0.018, "V1": -0.019}}}, "structure": {"cell": {"a": 6.355, "b": 9.128, "c": 5.142, "beta": 100.13}, "sites": [["In", "4b", 0, 0.187, 0], ["V", "2a", 0.2478, 0, 0.6016], ["V", "2a", 0.7478, 0, 0.397], ["O", "2a", 0.0725, 0, 0.2741], ["O", "2a", 0.5008, 0, 0.5006], ["O", "2a", 0.9277, 0, 0.7229], ["O", "4b", 0.2301, 0.3325, 0.2127], ["O", "4b", 0.2712, 0.1662, 0.7982]], "relaxed_in": "r²SCAN+U (U = 1 eV on V)", "starting_structure": "a calculated one from the Alexandria database"}, "ground_state": {"method": "r²SCAN+U", "program": "dft", "energy_above_hull_meV_per_atom": 26, "magnetic_order": "ferromagnetic", "kind_of_order_is_decided_in_this_method": false}, "notes_on_the_results": {"notes": ["These values may be far off, even in sign, since it is an insulator whose V has 0 of one spin's d orbitals, and none of the other's, over 80% full.", "Spin–orbit coupling is added to the collinear state by second variation. In r²SCAN the spin moments within atomic spheres are V2 0.70, V1 0.84, O2 −0.14 μB. This calculation leaves out the U, so its moments and gap differ from the ground state's. Without spin–orbit coupling, and on a rough k-mesh, the gap is about 0.4 eV.", "The easiest direction comes out as [0.41 0 1]. Spins along b cost 0.0014 meV per magnetic atom more, and along [1 0 −0.45], the hardest, 0.0824. The barrier between the first two is K = 0.0030 MJ/m³, to within about 0.0007 from the k-points and their smearing. K is less than semilocal functionals usually miss by in an insulator, so which direction is easier isn't settled.", "In meV per magnetic atom, the energy along b less that along [0.41 0 1] is made of +0.0008 from spin–orbit coupling in second variation and +0.0006 from the dipolar fields of every atom's moment, an anion's too (without a sample's shape). Half the change in each element's spin–orbit energy is In +0.0020, V −0.0010, O −0.0002. That splits what two elements cause together equally between them, and would add up to the first part if second order were exact.", "The anisotropy field 2|K|/M would be 0.047 T and the hardness 0.39, but no field, magnetic hardness or energy product is given as a value, since K's sign isn't settled.", "The DFT code's own check of how the spins respond is poor here, so second variation may be far off a self-consistent result.", "The anisotropy is for 0 K, and includes the dipolar energy. We haven't tested the orbital moments against measurements. The anisotropy belongs to the distorted crystal, and can be quite different in space group C2/m, with which the relaxation began.", "The remaining notes are on the crystal's structure and ground state.", "The crystal's relaxation began in space group C2/m with 11 atoms in the primitive cell, and didn't keep that symmetry.", "The magnetic order is undecided, since the lowest states are too close to rank with confidence.", "The gap depends on the order: in r²SCAN+U and on the same k-points, another state, with opposed spins and no net moment, has a gap that is 0.28 eV wider."]}, "run_times": {"this_property": ["r²SCAN single point with force-theorem magnetic anisotropy, 2 runs (11 atoms, 135 k-points, spin-polarised): 34 s and 86 s (1,080-point k-mesh for the non-self-consistent bands) on 16 vCPUs (AMD EPYC).", "pymatgen, Ewald sums of magnetic dipoles: 1 s on 4 vCPUs (AMD EPYC).", "Together these used 32 vCPU-minutes."]}}